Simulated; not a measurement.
{"formula": "MgSn2F6", "space_group": "P2_1/c", "property": "effective masses", "method": {"name": "r²SCAN without spin–orbit coupling or phonons, as the bare bands' conductivity masses, averaged over each edge's carriers at 300 K", "program": "The DFT code and BoltzTraP2 26.3.1", "known_error": "We have no test on bands as narrow as its holes', whose masses depend strongly on the functional, and whose real carriers often hop as small polarons, while in our tests the electrons' masses of 12 semiconductors were 8% off HSE06's."}, "notes": ["A carrier's mass is the harmonic mean over directions.", "The distance to the next band is the least at one k-point, among the states within 0.1 eV of the edge.", "Spin–orbit coupling on its heavy atoms can change the masses markedly.", "Coordinates of k are in the reciprocal axes of the conventional cell.", "The remaining notes are on the crystal's structure and ground state.", "The gap of a halide in r²SCAN is typically 25 to 35% too narrow, by our tests."], "structure": {"cell": {"a": 5.533, "b": 7.756, "c": 9.393, "beta": 124.01}, "sites": [["Mg", "2a", 0, 0, 0], ["Sn", "4e", 0.2648, 0.1197, 0.7411], ["F", "4e", 0.1799, 0.1169, 0.2239], ["F", "4e", 0.2978, 0.6848, 0.6088], ["F", "4e", 0.2715, 0.1313, 0.9657]], "relaxed_in": "r²SCAN", "starting_structure": "a calculated one from the Alexandria database"}, "values": {"electron_mass_mₑ": 1.2, "electron_masses_by_direction_mₑ": {"along b": 0.97, "at 8° from a": 1.0, "at 8° from the normal to the ab plane": 1.9}, "electron_density_of_states_mass_mₑ": 2.0, "effective_density_of_conduction_states_at_300_K_per_cm3": 7.3e+19, "conduction_bottom_at": "zone-boundary point k = (0.5, 0.5, −0.5)", "distance_to_the_next_conduction_band_eV": 0.0, "hole_mass_mₑ": 3.4, "hole_masses_by_direction_mₑ": {"at 2° from the normal to the ab plane": 1.5, "along b": 7.7, "at 2° from a": 13}, "hole_density_of_states_mass_mₑ": 6.5, "effective_density_of_valence_states_at_300_K_per_cm3": 4.2e+20, "valence_top_at": "near k = (0, 0.41, 0)", "distance_to_the_next_valence_band_eV": 0.0}, "ground_state": {"method": "r²SCAN", "program": "dft", "energy_above_hull_meV_per_atom": 24, "magnetic_order": "none"}, "notes_on_the_results": {"notes": ["Two bands meet at the conduction bottom.", "The remaining notes are on the crystal's structure and ground state.", "An estimate puts this formula's other structure higher. It rests on a stored DFT result in the DFT code's r²SCAN+rVV10, shifted by a fit to the scale of the DFT code's r²SCAN. Only the shift depends on a structure that a learned potential relaxed."]}, "run_times": {"this_property": ["r²SCAN single point with band energies, 5 runs (18 atoms, 36 k-points): from 10 s (bands at 53 k-points) to 23 s (bands at 320 k-points) on 16 vCPUs (AMD EPYC), summing to 88 s.", "r²SCAN single point with band energies (18 atoms, 36 k-points, bands at 1 k-point): 8 s on 4 vCPUs (AMD EPYC).", "BoltzTraP2, band interpolation and Boltzmann transport (18 atoms, 5 bands, 552 irreducible k-points): 4 s on 4 vCPUs (Intel Xeon).", "Together these used 24 vCPU-minutes."]}}